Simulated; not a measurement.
{"formula": "Co3Ir", "space_group": "Pm-3m", "property": "relaxed structure and formation energy", "method": {"name": "r²SCAN", "program": "dft", "known_error": "On magnetic metals in our tests, it missed measured formation enthalpies by 0.08 eV per atom and volumes by 2% on average. Its competing phases and elements may have used any of our builds. Put on one zero, their energies agreed within 0.13 meV per atom in nine of ten, but about one magnetic run in fifty ended in another state."}, "notes": ["A learned potential took the relaxation's first steps, and DFT finished it. No distortion of lower symmetry was looked for, except any that an order of spins or orbitals brings, so the crystal may be unstable against one.", "The values with spin–orbit coupling rest on a further run, with no atom moved and the spins started along c. All the others leave it out.", "The hull is built from a list of measured and predicted phases of these elements, in the same method. Most of those were relaxed by a learned potential and then loosely by DFT, which in a few left the potential's cell as it was.", "In our tests the cohesive energies of 22 transition metals missed by 0.4 eV per atom on average, and a compound carries its elements' errors in proportion.", "The states at the Fermi level are averaged over about 0.1 eV.", "The formation energy is relative to ferromagnetic fcc Co (lower in r²SCAN than its usual form) and fcc Ir.", "The relaxed crystal is itself among the listed phases, one from the Materials Project.", "r²SCAN puts the magnetic metals Cr, Fe and Co too low in energy beside many of their compounds, so one that has been made can seem unstable, most of all where that element is among its competing phases. In our tests, the formation energies of CoSb, Co₂P, Zr₂Co, HfCo₂, FeGe, FeSi and Cr₃Si lay about 0.1 to 0.2 eV per atom above measured ones, but those of Pt's alloys with Cr or Fe (CrPt₃, FePt, FePt₃ and Fe₃Pt) lay about as far below.", "The magnetic orders were compared without spin–orbit coupling, which is strong on Ir, and can change which is lowest.", "r²SCAN can give a metal moments that are too large, or that the real one lacks, and can choose the wrong order."], "values": {"formation_energy_eV_per_atom": 0.018, "energy_above_hull_meV_per_atom": 18, "cohesive_energy_eV_per_atom": 5.31, "band_gap_eV": 0.0, "states_at_fermi_level_per_eV_per_atom": 0.8, "unenhanced_sommerfeld_coefficient_mJ_per_K2_per_mol_of_atoms": 1.88, "density_g_per_cm3": 12.71, "volume_Å3_per_atom": 12.05, "magnetic_order": "ferromagnetic", "kind_of_order_is_decided_in_this_method": true, "net_moment_μB_per_formula_unit": 6.99, "formation_energy_with_spin_orbit_eV_per_atom": 0.018, "band_gap_with_spin_orbit_eV": 0.0, "states_at_fermi_level_with_spin_orbit_per_eV_per_atom": 0.81, "dimensions_of_bonding": 3, "is_polar": false, "nearest_neighbours_Å": {"Co–Co": 2.57, "Co–Ir": 2.57}, "neighbours": {"Co": "8 Co at 2.57 Å and 4 Ir at 2.57 Å [cuboctahedron]", "Ir": "12 Co at 2.57 Å [cuboctahedron]"}, "shortest_distances_of_other_pairs_Å": {"Ir–Ir": 3.64}, "lowest_mixture_of_other_formulas": [{"formula": "Co", "share_of_atoms": 0.75}, {"formula": "Ir", "share_of_atoms": 0.25}], "energy_above_that_mixture_meV_per_atom": 18}, "structure": {"cell": {"a": 3.639}, "sites": [["Co", "3c", 0, 0.5, 0.5], ["Ir", "1a", 0, 0, 0]], "relaxed_in": "r²SCAN", "before_relaxation": {"source": "a calculated one from the Materials Project", "space_group": "Pm-3m", "cell": {"a": 3.583}, "sites": [["Co", "3c", 0, 0.5, 0.5], ["Ir", "1a", 0, 0, 0]]}}, "notes_on_the_results": {"notes": ["Another structure of this formula, one built by analogy with a form of Mn₃Ir, in space group P6_3/mmc, lies 2 meV per atom below the crystal, which counts as a tie, and its volume is about 2% smaller."]}, "run_times": {"relaxation_and_ground_state": ["The learned potential PET-OMat, first guess at the structure, which DFT may not use (4 atoms): 9 s on 4 vCPUs (AMD EPYC).", "r²SCAN single point, 12 runs: from 3 s (4 atoms, 256 k-points, spin-polarised) to 26 s (8 atoms, 512 k-points, spin-polarised, light settings) on 4 vCPUs, summing to 2.4 min.", "r²SCAN single point (16 atoms, 500 k-points, spin-polarised): 11 s on 16 vCPUs (AMD EPYC).", "r²SCAN relaxation, 5 runs (spin-polarised): from 11 s (4 atoms, 864 k-points, 6 steps) to 61 s (4 atoms, 4,394 k-points, 4 steps) on 4 vCPUs, summing to 3.0 min.", "r²SCAN relaxation (16 atoms, 196 k-points, spin-polarised, 7 steps): 4 s on one H100 GPU.", "r²SCAN single point, 3 runs (4 atoms, 11×11×11 k-mesh, spin-polarised, light settings): 13 to 37 s each on 4 vCPUs (Intel Xeon), summing to 80 s.", "r²SCAN single point with band energies (4 atoms, 4,394 k-points, bands at 176 k-points, spin-polarised): 6 s on 16 vCPUs (AMD EPYC).", "r²SCAN single point with density of states (4 atoms, 2,916 k-points, spin-polarised): 8 s on 4 vCPUs (AMD EPYC 9R45).", "r²SCAN+SOC single point with density of states (4 atoms, 2,916 k-points): 5.1 min on 4 vCPUs (Intel Xeon Platinum 8375C).", "Together these used 53 vCPU-minutes and 4 s of an H100."]}}